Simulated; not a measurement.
{"subject": "A step of wet etching: the Zr–O bond of Zr(OH)F₂–OZr(OH)₃, attacked in water by HF with H₃O⁺, with 3 further water molecules", "context": "The cluster is a free molecule that stands for one site of ZrO₂, with no lattice to hold it. A metal starts with at most four neighbours here, fewer than it has in many solids, and so may react far more easily than its film. Its levels include its uptake of water, which is taken to be fast, so they aren't like for like with a nonmetal's. It can take up only the case's own few waters, which it shares with any second metal, so it may still have too few. The etchant is met in acidified HF. Clusters and etchants are crossed systematically, so this needn't be a workable etch, and one step's rate isn't a film's etch rate.", "cluster_smiles": "[OH][Zr]([OH])([OH])[O:2][Zr:1]([OH])([F])[F]", "etchant_smiles": "[FH:3].[OH3+]", "numbered_atoms": "1 is the centre, 2 leaves it, and 3 or an atom like it attacks. Protons on N, O, S and halogens are free to move, so the names are of the starting forms.", "total_charge": 1, "method": {"search": "A learned potential (OrbMol-v2), with a correction for the solvent that we fitted to DFT, searched at random for the complexes, intermediates and saddles, with protons passing directly or by way of the other molecules. It kept only paths on which the named etchant breaks the named bond, though a water may bind the centre too, and which leave the cluster's other bonds whole. So an attack by another of the molecules, on another bond or on a capping group may be faster. It also left out structures with a further bridge to a metal, which can be much lower. Most of that search ran on a quicker network that we taught to copy the potential, which then refined the lowest. A second search tried more of the waters on each metal, and other ways of sharing them and their protons, at the minima and saddles of the likelier paths, and a third did so again at those that then seemed to decide the barrier. DFT converged those that seemed clearly lower, and ωB97M-V chose among them. B3LYP-D4 binds each of a metal's ligands about 10 kJ/mol more weakly than ωB97M-V. That, and its liking for H₃O⁺, were then allowed for in choosing those forms, the paths and the side wells. All structures are closed shells, so no path by way of radicals, or of the solid's own electrons and holes, was searched.", "structures_and_vibrations": "B3LYP-D4 in PySCF, in a C-PCM continuum of water with SMD's radii (but at least 2 Å for metals), then converged the lowest candidates, followed each saddle downhill to both its ends by relaxations in short steps, and gave the vibrations, by differences of its forces. Its basis is def2-SVP on H to F, and def2-TZVP on heavier atoms without the main groups' f functions, with diffuse functions on N, chalcogens and halogens. Every structure, vibration and energy here is from DFT or beyond. ", "energies": "Final energies are single points by PySCF, in the def2-TZVPD basis with density fitting, in SMD's continuum of water at 25 °C, with SMD18's radii for Br and I and at least 2 Å for each metal. Elements past Kr have def2's scalar-relativistic core potentials, and there is no other relativity, no spin–orbit coupling and no counterpoise correction. The second continuum is C-PCM, with 1.2 times the van der Waals radii (1.32 Å for H, and at least 2.4 Å for metals) and no surface tensions. The values in a vacuum are on the same structures. There most ions with two or more negative charges don't bind their last electrons, which only the basis holds in. CCSD(T) is a composite estimate of its basis limit in a vacuum, with ωB97M-V's solvation energy added: Hartree–Fock in quadruple zeta, MP2's correlation extrapolated from triple and quadruple zeta (both by PySCF), and Psi4's DLPNO-CCSD(T) less its local MP2 in triple zeta, with its normal cut-offs, but for a tight one on pairs and looser ones on triples. The bases are jun-cc-pV(n+d)Z for H, B to F and Al to Cl, cc-pwCVnZ for the d block, and aug-cc-pwCVnZ less its highest diffuse shell for the heavier p block, with core potentials from Cu on. The d block's outer cores and the heavier p block's d shells are correlated, and other cores are frozen. On 14 small reactions of ours, the local approximation was 0.014 eV (0.6% of their mean size) from canonical CCSD(T) on average, and at most 0.04 eV (3%), and bound every complex a little too weakly.", "charges_and_bond_orders": "Charges, Wiberg's bond orders (both in intrinsic atomic orbitals) and frontier levels are ωB97M-V's in SMD. Atoms are numbered by their lines in that point's own structure, and angles are in degrees.", "free_energies": "A free energy adds to each method's energy the zero-point and thermal terms of a rigid rotor and harmonic oscillator, with Grimme's free-rotor entropy for soft modes, at 1 mol/L. Each state is the lowest arrangement that was found for it, with no symmetry number or entropy of conformers, so values are for one bond. Changes of conformer and of hydrogen bonds, the moves of protons away from an intermediate's centre or within the reactants' and products' complexes, and a metal's uptake of water are all taken to be fast.", "barriers_and_rates": "The barrier is the largest rise in free energy along the path, from the separate reactants, their complex, or any intermediate that is reached before that rise's top. B3LYP-D4, with estimated thermal terms, judges which minima off the path are so reached. But where such a minimum seemed deep enough to raise the barrier, and its way in lay within about 30 kJ/mol of that top, ωB97M-V at 25 °C settles it for all methods. Every method's barrier is along the path that is lowest by ωB97M-V, which needn't be its own lowest. Rates are Eyring's, with no tunnelling or recrossing. The continuum is that of pure water at 25 °C at every temperature, which is a rough stand-in for a hot or concentrated bath, and its own entropy is counted in the energy. Bringing molecules together costs a gas's entropy here, so a barrier from the separate reactants probably grows too fast with temperature, by roughly 15 kJ/mol in 100 K, and these rates give no reliable activation energy."}, "known_errors": "These calculations missed their check against measurements, in every method. On 31 measured rates of molecules in water, ωB97M-V's barriers are 13 kJ/mol (17%) off on average, which is over a hundredfold in rate. It orders 49 of 53 clearly different pairs of molecules' rates rightly, but its differences are about as far off as the measured ones are large. Against 19 etch rates of Si, Ge and their compounds, each taken as one site's barrier, it's 27 kJ/mol (30%) off, and orders only 16 of 21 clear pairs rightly, so it doesn't predict selectivities. Its 22 activation energies are 30 kJ/mol (51%) too low on average. No molecule tested an oxidation, fluoride's attack on Si, or any bond of Si or Ge but Si–O, and nothing tested HfO₂, ZrO₂, a low-k film or any III–V compound but AlN. For metals, ωB97M-V's barriers are 15 kJ/mol (29%) too low on average for eight exchanges on dissolved Al and Ga. Against nine etch rates of metals' oxides they are 44 (54%) too low, and order only 8 of 14 clear pairs rightly. In our own tests, three new searches in place of the one, with an earlier and less thorough way of following them up, moved 102 barriers by 4 kJ/mol (6%) on average, 13 of them by over 10, and by at most 26. Converging and vibrating the structures again in a triple-zeta basis on every atom moved 21 smaller cases' barriers by 1.2 kJ/mol (1.4%) on average, and by at most 4. The forces leave out the grid's response. Adding it, on a finer grid, moved 34 structures' free energies by 0.3 kJ/mol on average (0.4% of a typical barrier), and by at most 3.", "separate_reactants": {"about": "The zero of every level is the cluster alone at 1 mol/L, and the etchant together with its waters at 1 mol/L, each in the continuum. That leaves out the coming together of HF and H₃O⁺ from a dilute bath, whose free energy is +21 kJ/mol by ωB97M-V at 1 mol/L, from three waters round each. Its metal has taken up no more water there, so the other levels include any that it then binds.", "cluster": {"centre": "Zr6", "centre's_charge": 1.95, "centre's_neighbours": [{"atoms": "Zr6–O5", "group": "O(Zr), which leaves", "length_ang": 1.943, "bond_order": 0.98, "charge": -0.83, "hydrogen_bonds_accepted": 0}, {"atoms": "Zr6–O7", "group": "OH", "length_ang": 1.963, "bond_order": 0.93, "charge": -0.86, "hydrogen_bonds_accepted": 0, "angle_from_the_leaving_atom": 101}, {"atoms": "Zr6–F8", "group": "F", "length_ang": 1.972, "bond_order": 0.7, "charge": -0.57, "hydrogen_bonds_accepted": 0, "angle_from_the_leaving_atom": 111}, {"atoms": "Zr6–F9", "group": "F", "length_ang": 1.972, "bond_order": 0.7, "charge": -0.57, "hydrogen_bonds_accepted": 0, "angle_from_the_leaving_atom": 111}], "highest_filled_eV": -11.079, "lowest_empty_eV": 0.494}, "etchant_with_its_waters": {"molecules": "HF + H₃O⁺ + 3 H₂O", "highest_filled_eV": -12.274, "imaginary_modes_counted_as_real_per_cm": ["30i"]}}, "mechanism": "binding first: the metal takes a new group, beside its waters or in place of one, and the bond breaks afterwards", "lowest_path_found": [{"point": "the reactants' complex", "molecules": "Zr₂H₁₄O₉F₂²⁺ + F⁻", "free_energy_at_25_C_kJ_per_mol": {"ωB97M-V": -148.1, "PBE0-D3(BJ)": -112.9, "r²SCAN-D4": -130.0, "LC-ωPBE-D3(BJ)": -143.3, "ωB97M-V in C-PCM": -180.8}, "energy_without_thermal_terms_by_ωB97M-V_kJ_per_mol": -220.6, "centre": "Zr6", "centre's_charge": 1.88, "centre's_neighbours": [{"atoms": "Zr6–O5", "group": "OH(Zr), which leaves", "length_ang": 2.153, "bond_order": 0.48, "charge": -0.8, "hydrogen_bonds_accepted": 0}, {"atoms": "Zr6–O7", "group": "OH₂", "length_ang": 2.237, "bond_order": 0.38, "charge": -0.73, "hydrogen_bonds_accepted": 0, "angle_from_the_leaving_atom": 79}, {"atoms": "Zr6–F8", "group": "F", "length_ang": 1.979, "bond_order": 0.71, "charge": -0.56, "hydrogen_bonds_accepted": 0, "angle_from_the_leaving_atom": 165}, {"atoms": "Zr6–F9", "group": "F", "length_ang": 1.974, "bond_order": 0.72, "charge": -0.56, "hydrogen_bonds_accepted": 0, "angle_from_the_leaving_atom": 91}, {"atoms": "Zr6–O11", "group": "OH", "length_ang": 2.022, "bond_order": 0.77, "charge": -0.81, "hydrogen_bonds_accepted": 1, "angle_from_the_leaving_atom": 90}, {"atoms": "Zr6–O12", "group": "OH₂", "length_ang": 2.274, "bond_order": 0.34, "charge": -0.73, "hydrogen_bonds_accepted": 0, "angle_from_the_leaving_atom": 89}]}, {"point": "saddle 1", "what": "Between the two ends of its descents, Zr6–F10 forms.", "unstable_mode_per_cm": "71i", "that_mode_mostly_changes": ["Zr6–F10"], "free_energy_at_25_C_kJ_per_mol": {"ωB97M-V": -120.8, "PBE0-D3(BJ)": -77.0, "r²SCAN-D4": -104.2, "LC-ωPBE-D3(BJ)": -106.0, "ωB97M-V in C-PCM": -170.2}, "energy_without_thermal_terms_by_ωB97M-V_kJ_per_mol": -196.9, "centre": "Zr6", "centre's_charge": 1.84, "centre's_neighbours": [{"atoms": "Zr6–O5", "group": "O(Zr), which leaves", "length_ang": 1.967, "bond_order": 0.95, "charge": -0.79, "hydrogen_bonds_accepted": 0}, {"atoms": "Zr6–O4", "group": "OH₂", "length_ang": 2.413, "bond_order": 0.26, "charge": -0.71, "hydrogen_bonds_accepted": 0, "angle_from_the_leaving_atom": 152}, {"atoms": "Zr6–O7", "group": "OH₂", "length_ang": 2.238, "bond_order": 0.38, "charge": -0.72, "hydrogen_bonds_accepted": 0, "angle_from_the_leaving_atom": 83}, {"atoms": "Zr6–F8", "group": "F", "length_ang": 1.976, "bond_order": 0.71, "charge": -0.56, "hydrogen_bonds_accepted": 0, "angle_from_the_leaving_atom": 90}, {"atoms": "Zr6–F9", "group": "F", "length_ang": 1.973, "bond_order": 0.71, "charge": -0.56, "hydrogen_bonds_accepted": 0, "angle_from_the_leaving_atom": 106}, {"atoms": "Zr6–F10", "group": "F", "length_ang": 2.663, "bond_order": 0.17, "charge": -0.68, "hydrogen_bonds_accepted": 2, "angle_from_the_leaving_atom": 75}, {"atoms": "Zr6–O12", "group": "OH₂", "length_ang": 2.378, "bond_order": 0.28, "charge": -0.73, "hydrogen_bonds_accepted": 0, "angle_from_the_leaving_atom": 130}]}, {"point": "intermediate 1", "what": "an intermediate with the bond whole, and a new group other than water on the metal", "molecules": "Zr₂H₁₂O₈F₃⁺ + H₂O", "free_energy_at_25_C_kJ_per_mol": {"ωB97M-V": -185.4, "PBE0-D3(BJ)": -144.8, "r²SCAN-D4": -164.7, "LC-ωPBE-D3(BJ)": -172.6, "ωB97M-V in C-PCM": -229.3}, "energy_without_thermal_terms_by_ωB97M-V_kJ_per_mol": -260.3, "centre": "Zr6", "centre's_charge": 1.84, "centre's_neighbours": [{"atoms": "Zr6–O5", "group": "O(Zr), which leaves", "length_ang": 1.955, "bond_order": 0.94, "charge": -0.78, "hydrogen_bonds_accepted": 0}, {"atoms": "Zr6–O7", "group": "OH₂", "length_ang": 2.239, "bond_order": 0.37, "charge": -0.72, "hydrogen_bonds_accepted": 0, "angle_from_the_leaving_atom": 85}, {"atoms": "Zr6–F8", "group": "F", "length_ang": 1.988, "bond_order": 0.68, "charge": -0.58, "hydrogen_bonds_accepted": 0, "angle_from_the_leaving_atom": 104}, {"atoms": "Zr6–F9", "group": "F", "length_ang": 2.02, "bond_order": 0.61, "charge": -0.57, "hydrogen_bonds_accepted": 1, "angle_from_the_leaving_atom": 94}, {"atoms": "Zr6–F10", "group": "F", "length_ang": 2.045, "bond_order": 0.54, "charge": -0.59, "hydrogen_bonds_accepted": 1, "angle_from_the_leaving_atom": 98}, {"atoms": "Zr6–O12", "group": "OH₂", "length_ang": 2.316, "bond_order": 0.3, "charge": -0.7, "hydrogen_bonds_accepted": 0, "angle_from_the_leaving_atom": 168}]}, {"point": "saddle 2", "what": "Between the two ends of its descents, H19 moves from O12 to O11 and H27 moves from O11 to O5.", "unstable_mode_per_cm": "395i", "that_mode_mostly_changes": ["O5–H27", "O11–H27"], "free_energy_at_25_C_kJ_per_mol": {"ωB97M-V": -139.9, "PBE0-D3(BJ)": -104.0, "r²SCAN-D4": -126.2, "LC-ωPBE-D3(BJ)": -131.9, "ωB97M-V in C-PCM": -182.8}, "energy_without_thermal_terms_by_ωB97M-V_kJ_per_mol": -207.3, "centre": "Zr6", "centre's_charge": 1.85, "centre's_neighbours": [{"atoms": "Zr6–O5", "group": "O(Zr), which leaves", "length_ang": 2.106, "bond_order": 0.58, "charge": -0.84, "hydrogen_bonds_accepted": 1}, {"atoms": "Zr6–O7", "group": "OH₂", "length_ang": 2.295, "bond_order": 0.32, "charge": -0.73, "hydrogen_bonds_accepted": 0, "angle_from_the_leaving_atom": 88}, {"atoms": "Zr6–F8", "group": "F", "length_ang": 2.061, "bond_order": 0.52, "charge": -0.59, "hydrogen_bonds_accepted": 1, "angle_from_the_leaving_atom": 87}, {"atoms": "Zr6–F9", "group": "F", "length_ang": 2.006, "bond_order": 0.66, "charge": -0.59, "hydrogen_bonds_accepted": 0, "angle_from_the_leaving_atom": 174}, {"atoms": "Zr6–F10", "group": "F", "length_ang": 2.001, "bond_order": 0.65, "charge": -0.6, "hydrogen_bonds_accepted": 0, "angle_from_the_leaving_atom": 93}, {"atoms": "Zr6–O12", "group": "OH", "length_ang": 2.057, "bond_order": 0.7, "charge": -0.83, "hydrogen_bonds_accepted": 1, "angle_from_the_leaving_atom": 88}], "other_changing_bonds": [{"atoms": "O5–H27", "length_ang": 1.363, "bond_order": 0.28}, {"atoms": "O11–H19", "length_ang": 1.036, "bond_order": 0.63}, {"atoms": "O11–H27", "length_ang": 1.107, "bond_order": 0.53}, {"atoms": "O12–H19", "length_ang": 1.534, "bond_order": 0.19}]}, {"point": "intermediate 2", "what": "an intermediate with the bond whole, and a new group other than water on the metal", "molecules": "Zr₂H₁₂O₈F₃⁺ + H₂O", "free_energy_at_25_C_kJ_per_mol": {"ωB97M-V": -190.8, "PBE0-D3(BJ)": -151.6, "r²SCAN-D4": -169.3, "LC-ωPBE-D3(BJ)": -183.8, "ωB97M-V in C-PCM": -232.5}, "energy_without_thermal_terms_by_ωB97M-V_kJ_per_mol": -262.5, "centre": "Zr6", "centre's_charge": 1.92, "centre's_neighbours": [{"atoms": "Zr6–O5", "group": "OH(Zr), which leaves", "length_ang": 2.138, "bond_order": 0.5, "charge": -0.81, "hydrogen_bonds_accepted": 0}, {"atoms": "Zr6–O7", "group": "OH₂", "length_ang": 2.226, "bond_order": 0.39, "charge": -0.72, "hydrogen_bonds_accepted": 0, "angle_from_the_leaving_atom": 81}, {"atoms": "Zr6–F8", "group": "F", "length_ang": 1.968, "bond_order": 0.73, "charge": -0.55, "hydrogen_bonds_accepted": 0, "angle_from_the_leaving_atom": 96}, {"atoms": "Zr6–F9", "group": "F", "length_ang": 1.977, "bond_order": 0.72, "charge": -0.56, "hydrogen_bonds_accepted": 0, "angle_from_the_leaving_atom": 164}, {"atoms": "Zr6–F10", "group": "F", "length_ang": 1.993, "bond_order": 0.66, "charge": -0.55, "hydrogen_bonds_accepted": 1, "angle_from_the_leaving_atom": 90}, {"atoms": "Zr6–O12", "group": "OH₂", "length_ang": 2.242, "bond_order": 0.37, "charge": -0.73, "hydrogen_bonds_accepted": 0, "angle_from_the_leaving_atom": 85}], "imaginary_modes_counted_as_real_per_cm": ["10i"]}, {"point": "saddle 3", "what": "Between the two ends of its descents, Zr6–O5 breaks.", "unstable_mode_per_cm": "97i", "that_mode_mostly_changes": ["O5–Zr6"], "free_energy_at_25_C_kJ_per_mol": {"ωB97M-V": -135.9, "PBE0-D3(BJ)": -93.8, "r²SCAN-D4": -116.5, "LC-ωPBE-D3(BJ)": -126.3, "ωB97M-V in C-PCM": -184.3}, "energy_without_thermal_terms_by_ωB97M-V_kJ_per_mol": -211.1, "centre": "Zr6", "centre's_charge": 1.89, "centre's_neighbours": [{"atoms": "Zr6–O5", "group": "OH(Zr), which leaves", "length_ang": 2.998, "bond_order": 0.09, "charge": -0.8, "hydrogen_bonds_accepted": 1}, {"atoms": "Zr6–O7", "group": "OH₂", "length_ang": 2.324, "bond_order": 0.3, "charge": -0.73, "hydrogen_bonds_accepted": 0, "angle_from_the_leaving_atom": 56}, {"atoms": "Zr6–F8", "group": "F", "length_ang": 1.987, "bond_order": 0.69, "charge": -0.58, "hydrogen_bonds_accepted": 0, "angle_from_the_leaving_atom": 132}, {"atoms": "Zr6–F9", "group": "F", "length_ang": 1.984, "bond_order": 0.7, "charge": -0.57, "hydrogen_bonds_accepted": 0, "angle_from_the_leaving_atom": 144}, {"atoms": "Zr6–F10", "group": "F", "length_ang": 1.992, "bond_order": 0.66, "charge": -0.59, "hydrogen_bonds_accepted": 0, "angle_from_the_leaving_atom": 70}, {"atoms": "Zr6–O11", "group": "OH", "length_ang": 2.067, "bond_order": 0.65, "charge": -0.85, "hydrogen_bonds_accepted": 1, "angle_from_the_leaving_atom": 81}, {"atoms": "Zr6–O12", "group": "OH₂", "length_ang": 2.286, "bond_order": 0.34, "charge": -0.73, "hydrogen_bonds_accepted": 0, "angle_from_the_leaving_atom": 68}]}, {"point": "the products' complex", "molecules": "ZrH₉O₆⁺ + ZrH₅O₃F₃", "free_energy_at_25_C_kJ_per_mol": {"ωB97M-V": -167.8, "PBE0-D3(BJ)": -127.5, "r²SCAN-D4": -146.3, "LC-ωPBE-D3(BJ)": -159.0, "ωB97M-V in C-PCM": -218.1}, "energy_without_thermal_terms_by_ωB97M-V_kJ_per_mol": -231.8, "centre": "Zr6", "centre's_charge": 1.83, "centre's_neighbours": [{"atoms": "Zr6–O5", "group": "OH(Zr), which leaves", "length_ang": 4.317, "bond_order": 0, "charge": -0.8, "hydrogen_bonds_accepted": 1}, {"atoms": "Zr6–O7", "group": "OH₂", "length_ang": 2.25, "bond_order": 0.36, "charge": -0.72, "hydrogen_bonds_accepted": 0}, {"atoms": "Zr6–F8", "group": "F", "length_ang": 1.985, "bond_order": 0.69, "charge": -0.58, "hydrogen_bonds_accepted": 0}, {"atoms": "Zr6–F9", "group": "F", "length_ang": 1.998, "bond_order": 0.65, "charge": -0.6, "hydrogen_bonds_accepted": 0}, {"atoms": "Zr6–F10", "group": "F", "length_ang": 2.051, "bond_order": 0.53, "charge": -0.58, "hydrogen_bonds_accepted": 1}, {"atoms": "Zr6–O11", "group": "OH₂", "length_ang": 2.259, "bond_order": 0.35, "charge": -0.73, "hydrogen_bonds_accepted": 0}, {"atoms": "Zr6–O12", "group": "OH", "length_ang": 1.967, "bond_order": 0.94, "charge": -0.82, "hydrogen_bonds_accepted": 0}]}], "barrier": {"at_25_C_kJ_per_mol": {"ωB97M-V": 54.9, "PBE0-D3(BJ)": 57.8, "r²SCAN-D4": 52.8, "LC-ωPBE-D3(BJ)": 57.5, "ωB97M-V in C-PCM": 48.2}, "range_over_the_methods_kJ_per_mol": 9.6, "that_range_as_percent_of_ωB97M-V's_barrier": 17, "by_ωB97M-V_it_runs": "from intermediate 2 to saddle 3", "its_parts_by_ωB97M-V_kJ_per_mol": {"energy_in_a_vacuum": 142.0, "the_continuum": -90.6, "zero_point_energy": -0.8, "thermal_enthalpy": -2.1, "minus_T_times_entropy": 6.4}, "the_same_rise_by_the_structures'_B3LYP-D4_kJ_per_mol": 59.8}, "rates": [{"celsius": 25, "barrier_by_ωB97M-V_kJ_per_mol": 54.9, "log10_of_the_rate_per_second_with_1_mol_per_L_of_etchant_with_its_parts_together": {"ωB97M-V": 3.2, "PBE0-D3(BJ)": 2.7, "r²SCAN-D4": 3.5, "LC-ωPBE-D3(BJ)": 2.7, "ωB97M-V in C-PCM": 4.4}}, {"celsius": 80, "barrier_by_ωB97M-V_kJ_per_mol": 55.9, "log10_of_the_rate_per_second_with_1_mol_per_L_of_etchant_with_its_parts_together": {"ωB97M-V": 4.6, "PBE0-D3(BJ)": 4.2, "r²SCAN-D4": 4.9, "LC-ωPBE-D3(BJ)": 4.2, "ωB97M-V in C-PCM": 5.6}}], "net_reaction": {"about": "That bond's reaction with the neutral reagent, between separate molecules in the continuum with no explicit water, each at 1 mol/L but for water, which is pure. Against eight measured equilibria, ωB97M-V's net reactions are 28 kJ/mol (109%) too favourable for the four in which HF replaces a borate's OH, and 6 (47%) off on average for the rest. Against the NBS tables (Wagman et al., J. Phys. Chem. Ref. Data 11, Suppl. 2, 1982), ωB97M-V in SMD hydrates a lone HF 14 kJ/mol (43%) too weakly, and a water 4 kJ/mol (16%) too strongly, which by itself makes the side with HF too high.", "smiles": "F + [OH][Zr]([OH])([OH])[O][Zr]([OH])([F])[F] >> [OH][Zr]([F])([F])[F] + [OH][Zr]([OH])([OH])[OH]", "free_energy_at_25_C_kJ_per_mol": {"ωB97M-V": -43.6, "PBE0-D3(BJ)": -38.9, "r²SCAN-D4": -42.2, "LC-ωPBE-D3(BJ)": -46.6, "CCSD(T)": -33.0, "ωB97M-V in C-PCM": -42.5}, "energy_without_thermal_terms_by_ωB97M-V_kJ_per_mol": -17.0}, "other_saddles_or_held_points": {"about": "These are the structures' own B3LYP-D4 energies, with no thermal terms, above the reactants' complex. None is on the paths above.", "list": [{"between": ["the products' complex", "an intermediate with the bond whole, and a new group other than water on the metal"], "is_a_saddle": true, "energy_kJ_per_mol": 20.6, "changing_bonds_ang": ["O–Zr 3.15"]}, {"between": ["intermediate 2", "an intermediate with the bond whole, and a new group other than water on the metal"], "is_a_saddle": true, "energy_kJ_per_mol": 23.9, "changing_bonds_ang": ["Zr–O 2.41", "O–H 1.23", "O–H 1.20", "O–H 1.02", "O–H 1.58"]}, {"between": ["the reactants' complex", "intermediate 2"], "is_a_saddle": true, "energy_kJ_per_mol": 53.7, "changing_bonds_ang": ["O–H 1.37", "Zr–F 2.88", "F–H 1.03"]}]}, "starts_in_the_search": 10680, "series": ["M(OH)F₂–OM(OH)₃, in which what changes is the element M", "Zr(OH)F₂–OZr(OH)₃ with each etchant"], "structures_ang": {"the separate cluster": ["O 0.223 2.885 -0.393", "Zr -0.241 1.010 -0.826", "O 1.394 -0.092 -1.196", "O -1.429 1.074 -2.418", "O -1.069 0.024 0.686", "Zr -0.503 -1.478 1.780", "O 1.194 -1.950 0.912", "F -1.767 -2.981 1.608", "F -0.160 -0.904 3.635", "H 0.489 3.248 0.464", "H 2.247 0.237 -1.514", "H -1.834 0.324 -2.876", "H 1.455 -1.398 0.137"], "the reactants' complex": ["O -1.182 -1.712 0.645", "Zr -0.741 -0.869 -1.119", "O -2.313 0.674 -0.751", "O 1.183 -1.836 -1.325", "O 0.528 0.712 -0.403", "Zr 0.522 1.730 1.495", "O 2.517 0.722 1.577", "F 0.928 2.355 3.328", "F 1.215 3.368 0.639", "F 2.921 -1.337 0.263", "O -1.466 2.050 1.310", "O -0.119 -0.210 2.492", "O -1.670 -2.028 -2.375", "O -0.362 0.367 -3.042", "H -1.844 -2.380 0.873", "H 0.579 -0.705 2.948", "H 1.247 -2.755 -1.627", "H 3.020 0.672 2.405", "H -0.569 -0.860 1.863", "H 1.967 -1.635 -0.628", "H -1.860 -2.255 -3.294", "H -2.102 1.992 2.039", "H -3.230 0.374 -0.646", "H -0.157 1.315 -2.990", "H -2.090 1.254 0.049", "H 2.698 -0.140 1.042", "H 1.310 0.890 -0.949", "H -0.929 0.246 -3.820"], "saddle 1": ["O 1.022 2.237 2.902", "Zr 0.213 1.623 0.822", "O 0.500 3.474 0.189", "O 0.107 -2.448 -3.525", "O -0.615 0.633 -0.690", "Zr -0.703 -1.015 -1.761", "O 1.456 -1.174 -1.191", "F -0.561 0.061 -3.413", "F -2.620 -1.381 -2.048", "F -1.469 -1.734 0.686", "O -1.772 2.499 1.618", "O -0.659 -3.286 -1.059", "O 2.004 0.723 0.463", "O -0.525 -0.009 2.137", "H 1.353 1.555 3.510", "H 0.202 -3.734 -1.034", "H 0.540 -1.981 -4.258", "H 1.994 -1.979 -1.170", "H -0.928 -3.120 -0.121", "H 0.652 -3.231 -3.343", "H 1.814 -0.502 -0.517", "H -2.146 3.295 1.207", "H 0.177 4.364 0.383", "H -1.053 0.140 2.936", "H 1.646 2.979 2.956", "H 2.850 0.866 0.910", "H -2.518 1.915 1.831", "H -0.961 -0.771 1.582"], "intermediate 1": ["O 1.225 2.165 2.732", "Zr 0.227 1.568 0.737", "O -0.667 3.336 0.778", "O 1.828 1.969 -0.409", "O -0.775 0.521 -0.601", "Zr -1.447 -1.296 -0.867", "O -0.043 -1.343 -2.611", "F -3.032 -1.051 -2.043", "F -2.547 -1.279 0.827", "F -0.001 -2.298 0.176", "O 2.065 0.194 -2.459", "O -1.869 -3.496 -1.458", "O 1.241 -0.366 1.474", "O -1.399 0.789 2.219", "H 2.010 1.716 3.087", "H -1.234 -4.221 -1.343", "H 2.621 2.488 -0.213", "H 0.211 -2.180 -3.030", "H -2.451 -3.745 -2.195", "H 1.998 0.866 -1.729", "H 1.281 -0.540 2.428", "H 2.212 0.708 -3.268", "H -1.364 3.720 1.327", "H -1.889 0.008 1.877", "H 1.321 3.108 2.947", "H 0.859 -1.180 1.058", "H 0.777 -0.747 -2.578", "H -1.156 0.587 3.137"], "saddle 2": ["O -1.540 1.364 0.021", "Zr 0.435 0.813 -0.974", "O 2.299 0.966 -1.577", "O 1.007 2.477 0.495", "O 0.507 -0.628 0.390", "Zr -0.723 -2.241 0.956", "O -1.393 -2.387 -1.234", "F -2.285 -0.900 1.048", "F -2.052 -3.678 1.397", "F 0.628 -3.614 0.411", "O 1.783 -0.326 2.454", "O -0.039 -1.996 2.881", "O -0.259 2.681 -2.180", "O -0.440 -0.262 -2.434", "H -2.216 1.822 -0.502", "H -0.088 -2.662 3.582", "H 1.787 3.036 0.345", "H -1.069 -1.625 -1.808", "H 1.126 -0.997 2.892", "H 0.336 3.033 0.923", "H -0.304 2.598 -3.147", "H 1.626 0.548 2.852", "H 3.086 1.525 -1.589", "H -0.544 -0.101 -3.382", "H -1.966 0.567 0.436", "H 0.172 3.533 -2.001", "H 1.310 -0.342 1.455", "H -1.187 -3.206 -1.711"], "intermediate 2": ["O 1.006 -0.976 -2.058", "Zr 1.175 0.795 -0.618", "O 2.716 1.387 -1.679", "O 1.998 -0.461 0.753", "O -0.857 0.104 -0.283", "Zr -1.943 -0.396 1.489", "O -1.179 1.599 2.115", "F -3.652 0.377 0.891", "F -2.492 -0.685 3.366", "F -2.300 -2.208 0.741", "O -0.326 -3.060 -1.079", "O 0.017 -1.206 2.216", "O 0.851 2.301 0.712", "O -0.012 1.906 -2.278", "H 0.507 -1.780 -1.727", "H 0.239 -1.169 3.159", "H 2.635 -1.160 0.543", "H -1.072 1.808 3.056", "H 0.858 -0.969 1.692", "H -1.044 -2.789 -0.471", "H 1.041 3.243 0.601", "H -0.753 -3.625 -1.741", "H 2.987 1.599 -2.581", "H 0.421 2.630 -2.758", "H 1.818 -1.295 -2.483", "H -1.349 -0.135 -1.087", "H -0.368 1.971 1.616", "H -0.923 2.194 -2.105"], "saddle 3": ["O 0.533 1.635 -0.166", "Zr -1.415 0.625 0.109", "O -3.257 0.297 0.680", "O -1.338 -0.199 -1.727", "O -0.386 -0.909 0.940", "Zr 2.140 -1.988 -0.261", "O 2.063 -0.785 1.726", "F 3.962 -2.269 0.482", "F 2.874 -2.977 -1.816", "F 1.230 -3.417 0.786", "O 2.258 -0.041 -0.943", "O 0.355 -2.193 -1.674", "O -2.151 2.564 -0.919", "O -1.328 1.946 1.990", "H 1.078 -0.666 1.785", "H -1.772 0.071 -2.549", "H 0.574 -2.482 -2.573", "H -1.500 3.213 -1.233", "H -0.308 -1.439 -1.761", "H 1.293 0.997 -0.462", "H -2.873 3.073 -0.514", "H 2.309 0.078 -1.905", "H -3.967 0.578 1.271", "H -0.652 2.628 2.138", "H 0.908 2.330 0.396", "H -0.825 -1.701 1.286", "H 2.348 -1.247 2.530", "H -2.151 2.280 2.383"], "the products' complex": ["O -2.588 -1.985 1.111", "Zr -0.800 -0.600 1.517", "O -0.368 -1.509 -0.498", "O 1.090 0.080 1.727", "O -1.473 1.014 0.519", "Zr 1.796 1.577 -2.243", "O 1.956 1.788 -0.009", "F 3.732 1.288 -2.567", "F 1.987 3.561 -2.108", "F 1.609 -0.390 -1.693", "O -0.396 1.769 -1.728", "O 1.168 1.437 -4.102", "O 0.128 -2.615 2.218", "O -1.600 -0.392 3.280", "H -3.388 -1.896 1.654", "H -1.050 1.605 -2.424", "H 1.790 -0.331 2.256", "H 1.884 2.666 0.394", "H 0.383 1.468 -4.663", "H -0.313 -2.473 -0.593", "H 0.888 -2.967 1.727", "H -0.814 1.490 -0.851", "H 0.407 -1.114 -0.989", "H -2.095 1.670 0.868", "H -2.881 -2.175 0.204", "H -0.469 -3.368 2.365", "H 1.634 1.113 0.677", "H -2.217 -0.709 3.951"]}, "run_times": ["search by a learned potential (OrbMol-v2) plus a model of solvation (28 atoms): 742 s on 32 vCPUs (AMD EPYC).", "convergence of saddles, with the descents to their ends, by B3LYP-D4 in C-PCM water, in PySCF, 11 runs (28 atoms): 711 to 1,642 s each on 16 vCPUs (AMD EPYC, Intel Xeon).", "relaxation of the lowest candidates by B3LYP-D4 in C-PCM water, in PySCF, 7 runs (28 atoms): 411 to 1,099 s each on 16 vCPUs (AMD EPYC, Intel Xeon).", "search by a learned potential (OrbMol-v2) plus a model of solvation, 5 runs (13 to 28 atoms): 117 to 2,408 s each on 16 vCPUs (AMD EPYC, Intel Xeon).", "vibrations by B3LYP-D4 in C-PCM water, in PySCF, 7 runs (28 atoms): 837 to 1,535 s each on 32 vCPUs (AMD EPYC, Intel Xeon).", "def2-TZVPD single points in PySCF, in four functionals in SMD water, and in ωB97M-V also in C-PCM and a vacuum, 15 runs (28 atoms): 755 to 1,306 s each on 8 vCPUs (AMD EPYC, Intel Xeon).", "relaxation of the lowest candidates by B3LYP-D4 in C-PCM water, in PySCF (13 atoms): 307 s on 8 vCPUs (AMD EPYC).", "vibrations by B3LYP-D4 in C-PCM water, in PySCF (13 atoms): 209 s on 16 vCPUs (AMD EPYC).", "relaxation of the lowest candidates by B3LYP-D4 in C-PCM water, in PySCF, 8 runs (2 to 15 atoms): 12 to 165 s each on 4 vCPUs (AMD EPYC, Intel Xeon).", "vibrations by B3LYP-D4 in C-PCM water, in PySCF, 4 runs (2 to 15 atoms): 7 to 311 s each on 4 vCPUs (AMD EPYC).", "search by a learned potential (OrbMol-v2) plus a model of solvation, 3 runs (2 to 9 atoms): 11 to 228 s each on 4 vCPUs (AMD EPYC).", "def2-TZVPD single points in PySCF, in four functionals in SMD water, and in ωB97M-V also in C-PCM and a vacuum, 5 runs (2 to 15 atoms): 11 to 458 s each on 4 vCPUs (AMD EPYC)."]}